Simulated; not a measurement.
{"formula": "MgHf2O5", "space_group": "Cmcm", "property": "spin–orbit splittings at the band edges", "method": {"name": "r²SCAN with spin–orbit coupling", "program": "dft", "known_error": "In our tests on 11 semiconductors with no atom heavier than tellurium, r²SCAN's split-off energies were typically 5% under the measured ones (in Carrier and Wei, arXiv:cond-mat/0403409), while its gaps are usually too narrow, and its spin splittings have had only one test against measurement (Sakano et al., arXiv:1205.3005)."}, "notes": ["The bands, and so the gap, were made self-consistent with spin–orbit coupling, with no atom moved.", "The crystal has an inversion, which with time reversal keeps every level twofold, so no band's spins are split.", "The remaining notes are on the crystal's structure and ground state.", "The gap in r²SCAN is typically 20 to 30% too narrow, by our tests."], "values": {"r²SCAN_gap_without_the_coupling_eV": 5.41, "r²SCAN_gap_with_the_coupling_eV": 5.41, "valence_top_at": "Γ", "conduction_bottom_at": "Γ", "valence_spin_splitting_meV": 0, "valence_spin_splitting_coefficient_α_eV_Å": 0, "conduction_spin_splitting_meV": 0, "conduction_spin_splitting_coefficient_α_eV_Å": 0}, "structure": {"cell": {"a": 3.953, "b": 10.297, "c": 10.407}, "sites": [["Mg", "4c", 0, 0.1854, 0.25], ["Hf", "8f", 0, 0.1369, 0.5684], ["O", "4c", 0, 0.7718, 0.25], ["O", "8f", 0, 0.049, 0.1136], ["O", "8f", 0, 0.3063, 0.0672]], "relaxed_in": "r²SCAN", "starting_structure": "a guess, made by putting other elements into another crystal's structure, and relaxing or resizing it with learned potentials"}, "ground_state": {"method": "r²SCAN", "program": "dft", "energy_above_hull_meV_per_atom": 42, "magnetic_order": "none"}, "notes_on_the_results": {"notes": ["Without the coupling, neither edge is a threefold level that lies clear of the other bands, so no split-off energy is given."]}, "run_times": {"this_property": ["r²SCAN+SOC single point with band energies (16 atoms, 48 k-points, with a search for the band edges): 3.9 min on 16 vCPUs (Intel Xeon)."]}}